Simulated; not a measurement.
{"formula": "Al", "space_group": "I4/mmm", "property": "plasma frequency and Fermi velocity", "method": {"name": "r²SCAN", "program": "The DFT code and BoltzTraP2 26.3.1", "known_error": "In our tests on 28 metals, its plasma frequencies missed the measured ones by 13% in the median and were mostly too high, most of all in the magnets Fe and FeSn, at 1.7 and 2.6 times the measured."}, "notes": ["BoltzTraP2 interpolated the bands from 936 irreducible k-points. The sums over the Fermi surface are at 300 K, without spin–orbit coupling. The plasma frequency is Drude's, unscreened. All electrons are taken to have one mean free path λ, which isn't calculated. Correlations that make electrons heavier are left out."], "caution": "The crystal's structure or ground state is in some doubt; see the notes after the results.", "structure": {"cell": {"a": 3.417, "c": 2.801}, "sites": [["Al", "2a", 0, 0, 0]], "relaxed_in": "r²SCAN", "starting_structure": "a calculated one from the Alexandria database"}, "values": {"plasma_frequency_eV": 13.18, "rms_fermi_velocity_1e5_m_per_s": 16.5, "resistivity_times_mean_free_path_1e-16_ohm_m2": 4.77, "lowest_plasma_frequency_eV": 12.08, "highest_plasma_frequency_eV": 13.69, "resistivity_times_mean_free_path_along_best_axis_1e-16_ohm_m2": 4.44, "resistivity_times_mean_free_path_along_worst_axis_1e-16_ohm_m2": 5.59}, "measured": ["Measured on Al (Fm-3m): plasma energy 14.9 eV.", "Measured on Al (Fm-3m): plasma energy 15.1 eV (Drude plasma energy).", "Measured on Al (Fm-3m): plasma energy 14.76 eV (Drude parameter).", "Measured on Al (Fm-3m): product of resistivity and mean free path 7.6 10⁻¹⁶ Ω m² (single crystal, by Fuchs' model, residual resistivity against thickness)."], "ground_state": {"method": "r²SCAN", "program": "dft", "energy_above_hull_meV_per_atom": 94, "magnetic_order": "none"}, "notes_on_the_results": {"notes": ["The plasma frequency is 13.69 eV in the ab plane and 12.08 along c, with a root mean square of 13.18. On their own k-mesh, these sums have 0.40 states per eV and atom at the Fermi level.", "The resistivity times λ is 4.44 × 10⁻¹⁶ Ω m² in the ab plane and 5.59 along c, with a harmonic mean of 4.77.", "The remaining notes are on the crystal's structure and ground state.", "Another structure of this formula, a measured one (COD 9012002) in space group Fm-3m, lies 93 meV per atom below the crystal."]}, "run_times": {"this_property": ["r²SCAN single point with band energies, 3 runs (1 atom, 14×14×14 k-mesh): from 4 s (bands at 405 k-points) to 6 s (bands at 320 k-points) on 4 vCPUs (Intel Xeon), summing to 14 s.", "BoltzTraP2, band interpolation and Boltzmann transport, 2 runs (1 atom, 3 bands): 10 s (405 irreducible k-points) and 12 s (936 irreducible k-points) on 4 vCPUs (AMD EPYC).", "Together these used 2.4 vCPU-minutes."]}}